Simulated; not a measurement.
{"formula": "FrVOF3", "space_group": "Pbam", "property": "magnetic ground state among collinear orders", "method": {"name": "r²SCAN+U (U = 1 eV on V)", "program": "dft", "known_error": "On oxides and halides with a U in our tests, it told rightly whether a magnet has a net moment or is an antiferromagnet in 158 of 184, missed measured ordered moments by 0.3 μB on average, and gave an order to 10 of 11 that really have none."}, "notes": ["The moments are spins alone, and a site's is that within a sphere whose radius is about 0.4 of its atom's shortest bond.", "The values with spin–orbit coupling rest on a further run, with no atom moved and the spins started along c. All the others leave it out.", "Nearly all the compounds of Fr from which the hull is built are copies of like elements' compounds, so a missing competing phase is likelier than usual.", "In our tests on five chlorides and bromides, the gap in r²SCAN with a U was up to 1.5 eV too narrow. We have tested no fluoride, whose gap may be several eV too narrow.", "A U can give moments to a compound with one d electron that really has none, as it does the metal SrVO₃, and VO₂, whose ions really pair."], "caution": "Some of these results are doubtful; see the notes after them.", "values": {"magnetic_order": "antiferromagnetic", "kind_of_order_is_decided_in_this_method": true, "net_moment_μB_per_formula_unit": 0.0, "site_moments_μB": {"V": [0.73, -0.73], "O": [0.12, -0.12]}, "with_spin_orbit": {"sizes_of_spin_moments_μB": {"V": 0.73}}, "without_it_on_the_same_k_points": {"sizes_of_spin_moments_μB": {"V": 0.73}}, "list_of_orders": [{"order": "the ground state's order (spins opposed in none of the V–V pairs at 3.32 Å, all at 3.93 Å, all at 6.06 Å and none at 6.08 Å)", "energy_meV_per_magnetic_atom": -7.0}, {"order": "spins opposed in none of the V–V pairs at 3.32 Å, all at 3.93 Å, none at 6.06 Å and none at 6.08 Å", "energy_meV_per_magnetic_atom": -7.0}, {"order": "spins opposed in none of the V–V pairs at 3.32 Å, all at 3.93 Å, half at 6.06 Å and all at 6.08 Å", "energy_meV_per_magnetic_atom": -7.0}, {"order": "spins opposed in all of the V–V pairs at 3.32 Å, all at 3.93 Å, all at 6.06 Å and all at 6.08 Å", "energy_meV_per_magnetic_atom": -6.6}, {"order": "parallel spins", "energy_meV_per_magnetic_atom": 0}]}, "structure": {"cell": {"a": 9.263, "b": 11.789, "c": 3.929}, "sites": [["Fr", "4g", 0.0085, 0.1959, 0], ["V", "4h", 0.1745, 0.5324, 0.5], ["O", "4h", 0.1697, 0.9734, 0.5], ["F", "4g", 0.1495, 0.5451, 0], ["F", "4h", 0.0456, 0.4021, 0.5], ["F", "4h", 0.219, 0.6881, 0.5]], "relaxed_in": "r²SCAN+U (U = 1 eV on V)", "starting_structure": "a guess, made by putting other elements into another crystal's structure, with its cell estimated from like compounds, by learned potentials and a fit to DFT's volumes"}, "ground_state": {"method": "r²SCAN+U", "program": "dft", "energy_above_hull_meV_per_atom": 0}, "notes_on_the_results": {"notes": ["By their coarse meshes of k-points, the list's energies can be several meV off.", "Spins are parallel out to 3.32 Å, and opposed in all of the V–V pairs at 3.93 Å and in all at 5.14 Å. The pairs that F bridges at over 140° are V–F–V at 3.93 Å (164°), all opposed.", "This is the lowest state found from 14 collinear starts. The list's distances and energies, per V, are from rougher runs with fewer k-points, on the structure relaxed from parallel spins. With the full k-points, and relaxed only where that promised a gain, this state lies 7.0 meV per V below parallel spins. Relaxing this order promised next to no gain, so its structure is the one to which the parallel start relaxed. The list leaves out further states, from −6.6 up.", "The electrons with a U may settle in several states, and this is the lowest that a search found in this cell."]}}